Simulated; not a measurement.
{"formula": "Zr2NiCu3Al2", "space_group": "P3m1", "property": "relaxed structure and formation energy", "method": {"name": "r²SCAN", "program": "dft", "known_error": "On alloys and other crystals with few anions or none in our tests, it missed measured formation enthalpies by 0.05 eV per atom and volumes by 1.5% on average. Its competing phases and elements may have used any of our builds. Put on one zero, their energies agreed within 0.13 meV per atom in nine of ten, but about one magnetic run in fifty ended in another state."}, "notes": ["A learned potential took the relaxation's first steps, and DFT finished it. No distortion of lower symmetry was looked for, except any that an order of spins or orbitals brings, so the crystal may be unstable against one.", "The hull is built from a list of measured and predicted phases of these elements, in the same method. Most of those were relaxed by a learned potential and then loosely by DFT, which in a few left the potential's cell as it was.", "In our tests the cohesive energies of 22 transition metals missed by 0.4 eV per atom on average, and a compound carries its elements' errors in proportion.", "The states at the Fermi level are averaged over about 0.1 eV.", "A label such as Zr1 counts that element's sites, in the structure's order.", "The formation energy is relative to ω-Zr (lower in r²SCAN than its usual form), ferromagnetic fcc Ni, fcc Cu and fcc Al.", "Our list of phases has no other structure of this formula, so none was compared."], "structure": {"cell": {"a": 4.178, "c": 7.971}, "sites": [["Zr", "1a", 0, 0, 0], ["Zr", "1b", "1/3", "2/3", 0.4932], ["Ni", "1a", 0, 0, 0.3262], ["Cu", "1a", 0, 0, 0.6588], ["Cu", "1b", "1/3", "2/3", 0.1619], ["Cu", "1b", "1/3", "2/3", 0.8357], ["Al", "1c", "2/3", "1/3", 0.2558], ["Al", "1c", "2/3", "1/3", 0.7521]], "relaxed_in": "r²SCAN", "before_relaxation": {"source": "a calculated one from the Open Quantum Materials Database", "space_group": "P3m1", "cell": {"a": 4.208, "c": 8.016}, "sites": [["Zr", "1a", 0, 0, 0], ["Zr", "1b", "1/3", "2/3", 0.4929], ["Ni", "1a", 0, 0, 0.3287], ["Cu", "1a", 0, 0, 0.6586], ["Cu", "1b", "1/3", "2/3", 0.1606], ["Cu", "1b", "1/3", "2/3", 0.8359], ["Al", "1c", "2/3", "1/3", 0.2517], ["Al", "1c", "2/3", "1/3", 0.7501]]}}, "values": {"formation_energy_eV_per_atom": -0.459, "energy_above_hull_meV_per_atom": 14, "cohesive_energy_eV_per_atom": 4.82, "band_gap_eV": 0.0, "states_at_fermi_level_per_eV_per_atom": 0.35, "unenhanced_sommerfeld_coefficient_mJ_per_K2_per_mol_of_atoms": 0.83, "density_g_per_cm3": 6.69, "volume_Å3_per_atom": 15.06, "magnetic_order": "none", "dimensions_of_bonding": 3, "is_polar": true, "nearest_neighbours_Å": {"Ni–Al": 2.48, "Cu–Al": 2.5, "Zr–Ni": 2.6, "Zr–Cu": 2.64}, "neighbours": {"Zr1": "1 Ni at 2.60 Å, 7 Cu (1 at 2.72 and 6 at 2.74 Å) and 6 Al (3 at 3.12 and 3 at 3.16 Å)", "Zr2": "5 Cu (1 at 2.64, 1 at 2.73 and 3 at 2.75 Å), 3 Ni at 2.76 Å and 6 Al (3 at 3.07 and 3 at 3.17 Å)", "Ni": "3 Al at 2.48 Å, 4 Zr (1 at 2.60 and 3 at 2.76 Å) and 4 Cu (1 at 2.65 and 3 at 2.74 Å)", "Cu1": "3 Al at 2.52 Å, 1 Ni at 2.65 Å, 4 Zr (1 at 2.72 and 3 at 2.75 Å) and 3 Cu at 2.79 Å", "Cu2": "3 Al at 2.53 Å, 1 Cu at 2.60 Å, 4 Zr (1 at 2.64 and 3 at 2.74 Å) and 3 Ni at 2.74 Å", "Cu3": "3 Al at 2.50 Å, 4 Cu (1 at 2.60 and 3 at 2.79 Å) and 4 Zr (1 at 2.73 and 3 at 2.74 Å)", "Al1": "3 Ni at 2.48 Å, 3 Cu at 2.53 Å and 6 Zr (3 at 3.07 and 3 at 3.16 Å)", "Al2": "6 Cu (3 at 2.50 and 3 at 2.52 Å) and 6 Zr (3 at 3.12 and 3 at 3.17 Å)"}, "shortest_distances_of_other_pairs_Å": {"Al–Al": 3.96}, "lowest_mixture_of_other_formulas": [{"formula": "Zr6Cu16Al7", "space_group": "Fm-3m", "share_of_atoms": 0.554, "formation_energy_eV_per_atom": -0.39, "structure_is_from": "the Materials Project"}, {"formula": "ZrNiAl", "space_group": "P-62m", "share_of_atoms": 0.323, "formation_energy_eV_per_atom": -0.677, "structure_is_from": "the Materials Project"}, {"formula": "Zr14Cu51", "space_group": "P-6", "share_of_atoms": 0.089, "formation_energy_eV_per_atom": -0.176, "structure_is_from": "the Materials Project"}, {"formula": "Ni2ZrAl", "space_group": "P6_3/mmc", "share_of_atoms": 0.035, "formation_energy_eV_per_atom": -0.639, "structure_is_from": "OQMD"}], "energy_above_that_mixture_meV_per_atom": 14}, "notes_on_the_results": {"notes": ["No lower state came from starting with parallel or opposed spins."]}, "run_times": {"relaxation_and_ground_state": ["The learned potential PET-OMat, first guess at the structure, which DFT may not use (8 atoms): 7 s on 4 vCPUs (AMD EPYC).", "r²SCAN single point, 9 runs (8 atoms): from 8 s (375 k-points, light settings) to 27 s (375 k-points, spin-polarised, light settings) on 4 vCPUs, summing to 2.3 min.", "r²SCAN single point, 3 runs (16 atoms, spin-polarised, light settings): from 14 s (225 k-points) to 40 s (288 k-points) on 16 vCPUs (AMD EPYC), summing to 85 s.", "r²SCAN relaxation (8 atoms, 375 k-points, 5 steps): 8 s on 16 vCPUs (AMD EPYC).", "r²SCAN single point with band energies (8 atoms, 450 k-points, bands at 202 k-points): 10 s on 16 vCPUs (AMD EPYC).", "Together these used 37 vCPU-minutes."]}}